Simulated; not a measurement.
{"formula": "Ga2O3", "space_group": "Pbcn", "property": "point defect", "of": {"defect": "Si on Ga's site"}, "method": {"name": "r²SCAN supercell at one k-point, searched from several starting structures in PBEsol, corrected for its size, and set against HSE06's band edges", "program": "VASP 6.6.1, with our DFT code for the band edges and the permittivity, and pydefect 0.10.1 for the correction"}, "notes": ["Charges from +1 to −1 were calculated, in a supercell of 80 atoms whose images lie 10.0 Å apart. There, at one mean-value k-point, away from Γ, VASP relaxed ten defect structures with PBEsol, and then, with r²SCAN, the best at each charge that the defect held. A relaxation stops, often at its first step in the second functional, once it is predicted to gain under 4 meV more in the first or 8 meV in the second, and that gain is counted. One that runs out of steps may have up to 50 meV left. The size correction (after Kumagai and Oba) uses a static permittivity of 13.2 to 19.3 by axis.", "The remaining notes are on the crystal's structure and ground state.", "The gap in r²SCAN is typically 20 to 30% too narrow, by our tests."], "caution": "Some of these results are doubtful; see the notes after them.", "values": {"host_band_gap_eV": 4.3, "stable_charges": [1, 0], "transition_levels": [{"charges": "+1/0", "above_valence_band_eV": 4.28, "below_conduction_band_eV": 0.01, "kind": "shallow donor"}], "formation_energy_with_fermi_level_at_valence_band_top_eV": {"+1": -2.07, "0": 2.21}, "formation_energy_with_fermi_level_in_mid_gap_eV": 0.08, "growth_for_these_energies": {"favours_the_defect": "most", "chemical_potentials_from_elements_at_0_K_eV": {"Si": -3.13, "Ga": -0.57}, "in_equilibrium_with": ["solid GaO from our own calculations", "solid Ga₂Si₂O₇ from Alexandria"]}}, "measured": ["Measured on Ga2O3 (β, C2/m): defect level below the conduction band 30 meV (for Si, donor, low donor concentration limit, approximate, temperature-dependent Hall effect).", "Measured on Ga2O3 (β, C2/m): defect level below the conduction band 31 meV (single crystal, for Si, donor, Si concentration 1.4e17 cm-3, temperature-dependent Hall effect).", "Measured on Ga2O3 (β, C2/m): defect level below the conduction band 0.028 eV (for Si, shallow donor, neutral state of negative-U donor; Si assignment proposed, EPR temperature dependence).", "Measured on Ga2O3 (β, C2/m): defect level below the conduction band 30 meV (for Si, shallow donor, temperature-dependent Hall effect).", "Measured on Ga2O3 (β, C2/m): defect level below the conduction band 28.5 meV (single crystal, for Si, donor, Si concentration 1.43e17 cm-3, temperature-dependent Hall effect).", "Measured on Ga2O3 (β, C2/m): defect level below the conduction band 31 meV, or 0.031 eV (single crystal, for Si, donor, donor density 1.4e17 cm-3, EFG bulk, temperature-dependent Hall effect)."], "structure": {"cell": {"a": 7.351, "b": 4.996, "c": 5.11}, "sites": [["Ga", "8d", 0.1138, 0.2473, 0.0286], ["O", "4c", 0, 0.9525, 0.25], ["O", "8d", 0.1538, 0.3925, 0.3971]], "relaxed_in": "r²SCAN", "starting_structure": "a calculated one from the Materials Cloud three-dimensional crystals database, as copied in the data set Massive Atomic Diversity"}, "ground_state": {"method": "r²SCAN", "program": "our DFT code", "energy_above_hull_meV_per_atom": 77, "magnetic_order": "none"}, "notes_on_the_results": {"notes": ["Aligned by the mean electrostatic potential, HSE06's valence-band top lies 0.80 eV below r²SCAN's, and its conduction-band bottom 0.26 eV above r²SCAN's, whose gap is 3.24 eV with the supercell's settings. Unless it is said below, a deep level stays put while those edges move, so its depth changes by that edge's shift.", "The level (+1/0) is shallow: no deeper state of its electron was found by a search that began in PBEsol, and a hydrogen-like model with a calculated band mass of 0.24 free-electron masses binds it by roughly 0.013 eV.", "At a charge of +1, it has 6 O at 1.77 to 1.94 Å, where Ga had 6 O at 1.93 to 2.13 Å.", "At a charge of −1 the extra electrons spread widely from each of the search's usual starting structures that settled in PBEsol, whose conduction band lies too low. So four distorted starting structures were relaxed again at a k-point where that band lies 1.06 eV higher. None gave a settled structure with those electrons localised in the gap. A DX centre isn't ruled out.", "O₂ is taken as no richer than at 1000 K and 1 bar, and all else is at 0 K. With the Fermi level less than 2.07 eV above the valence-band top its energy is below zero, so it would form until it had pushed the Fermi level back.", "Only the nearest neighbours are listed, so longer bonds may be left out. HSE06 often makes so wide a gap too narrow, by a few tenths of an eV or, in the widest, by over 2 eV, so levels may lie further from one edge or both than is given, and one just inside the true gap may be missed. The edges' error also passes into the formation energies of charged states, and of those with a shallow or localised carrier.", "The remaining notes are on the crystal's structure and ground state.", "The crystal lies 77 meV per atom above another structure of this formula, a measured one (COD 2004987) in space group C2/m."], "on_the_method": {"known_error": "Twenty donors' levels were 0.15 eV from measured ones on average, but the seven deeper than 0.1 eV were 0.4 off and the worst 1.4; formation energies were 0.5 eV off for Schottky and Frenkel pairs, nearly all in halides, and a like calculation of neutral oxygen vacancies was 0.8 eV off."}}, "run_times": {"this_property": ["Our DFT code, r²SCAN single point (20 atoms, 75 k-points): 8 s on 4 vCPUs (AMD EPYC).", "Our DFT code, HSE06 single point with band energies (20 atoms, 36 k-points, bands at 4 k-points): 67 s on 16 vCPUs (AMD EPYC).", "Our DFT code, r²SCAN single point with band energies (20 atoms, 96 k-points, bands at 4 k-points): 11 s on 4 vCPUs (AMD EPYC).", "Our DFT code, r²SCAN DFPT Γ-point phonons, permittivity and Born charges with their ground state (20 atoms, 75 k-points, further k-points of its own for the field's response): 37 s on 16 vCPUs (AMD EPYC).", "pydefect, finite-size charge corrections, 9 runs: 2 to 3 s each on 4 vCPUs (AMD EPYC), summing to 20 s.", "Its runs, timed or not, include those on the perfect crystal, and any on an element, but not those behind its hull of competing phases."]}}